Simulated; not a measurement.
{"fragment": "Si2H6", "formula": "Si2H6", "covered_by": "Cl*, 10 in the cell, or 8.7 a nm²", "face": "NiSi₂(111)", "about": "Part of a network of reactions for the thermal atomic layer deposition of NiSi2 on itself. The slab was cut from the crystal at rev-vdW-DF2's lattice (a = 5.437 Å), and is 10.9 Å thick, with its lowest 50% of atoms held and Si outermost. In rev-vdW-DF2 it had the lowest surface energy of 18 endings of 9 low-index faces that aren't polar, each in its smallest cell, at chemical potentials midway between those of the film's equilibria with its two neighbouring solids. In rev-vdW-DF2's tests of this slab with Cl, CO and an adatom, a finer k-mesh than the energies' moved an energy of adsorption by up to 0.02 eV (2.5%), a wider cell (where the site was the same) by 0.009 eV (1.1%), and more held layers by 0.01 eV (1.2%), where the percentages are of those energies' mean size.", "method": "Plane-wave PAW DFT in our DFT code. rev-vdW-DF2 made the structures and vibrations, from starts that learned potentials proposed, and r²SCAN+rVV10, optB88-vdW and RPBE are single points on those structures. optB88-vdW is close kin to rev-vdW-DF2, so their agreement shows little. RPBE has no dispersion, so it binds large fragments too weakly, to the slab and to each other. A star marks what is adsorbed. Energies are electronic, with no zero-point energy unless they say so. PET-MAD ran with D3 dispersion. The slab is Ni36Si72, with its lowest 54 atoms held, in a cell of 1.15 nm² by 30 Å, with a dipole correction. Its k-mesh is 2×2 shifted for structures and 3×3 shifted for energies, which are extrapolated from a Gaussian smearing of 0.2 eV. Each energy had a search for lower electronic states. rev-vdW-DF2's also tested for a magnet, and the other methods have spin only where it found one. In a bond or a structure the slab's atoms are marked (s) and the layer's (l), and z is from the slab's highest atom under the layer alone. Atoms count as bonded within 1.22 times the sum of their covalent radii plus 0.1 Å, and hollows of different stacking aren't told apart. Wavenumbers are with the slab held still, so by the reduced mass the stretch of a bond to one of its atoms is too low, by up to about half where that atom is much the lighter. The layer is held still too, so the stretch of a heavy atom's bond to one of its light atoms can be several times too low. The layer's copies are spectators, and whatever the equation names is added to them. Every structure has that same count, which stay whole on the slab but are arranged anew, and its energy is taken against the layer alone, as its own search arranged it, which needn't be the lowest way. What is added can squeeze the spectators into the rest of a small cell, which can cost more than on a wide face at this coverage. Only a metal atom that is added, bare or in a complex, may bond to spectators, and not if one of its ligands is their like. Any other bond to one counts as another species, and so as another step. Whether such a layer would form, or last at a process's temperature, isn't tested here.", "the_layer_alone_in_rev-vdW-DF2": {"copies_by_their_bonds": {"Cl to 1 Si": 9, "Cl to 1 Ni and 1 Si": 1}, "it_rebuilds_the_face": "It moves atoms of the slab by up to about 1.0 Å."}, "known_errors": ["Against 9 binding energies of H, O and small molecules on Ru, Rh and Ir, derived from measurements, the mean absolute error was 0.33 eV (29% of the mean size) in rev-vdW-DF2, 0.49 (43%) in r²SCAN+rVV10, 0.33 (29%) in optB88-vdW and 0.29 (25%) in RPBE. In rev-vdW-DF2, all of them were too strong. RPBE's error is mostly that of NH₃ and two alkanes, which it binds too weakly or not at all. In rev-vdW-DF2, 7 differences between them of over 0.2 eV (0.61 on average) were 25% off, and 100% had the right sign. So rev-vdW-DF2 missed our pass mark (0.2 eV and 25%, with differences under 50% off and 85% right in sign). Trends between faces are barely tested. No measured case had a halogen, a precursor or a large ligand, or was on Mo or a compound.", "That check is of clean faces. Among spectators only two values were checked, water's binding among O on Ru and CO's barrier to burning among O on Rh (with 0.44 of a layer, against the measured 0.5), and the mean absolute error was 0.18 eV (20% of the mean size) in rev-vdW-DF2, 0.33 (37%) in r²SCAN+rVV10, 0.18 (21%) in optB88-vdW and 0.27 (30%) in RPBE. These are too few for a pass.", "A lower arrangement may exist. A fragment that is no step's reactant has seldom had such a start.", "Of 161 random states and tops on covered faces, a search twice as long from another seed found one lower by over 0.1 eV for 29 (18%), by 1.12 eV at most, and only a higher one for 25. It found one for 1 of the 2 that had none.", "In 14 random cases with no spin in the narrower cells, VASP's r²SCAN+rVV10 gave the saddles' heights over their two ends within 0.008 eV of this program's on average (1.0% of their mean size), and 0.04 eV at worst."], "search": "The learned potential PET-MAD relaxed 112 starts, and then 64 changes to the lowest. The starts brought the free molecule down onto the layer or into a hole in it, or took its poses from the clean face, so a lower form may lie behind a barrier. Some were set aside, as one of the slab's atoms left its site (2 starts). Another learned potential relaxed the lowest again. DFT relaxed 5 of the proposed structures.", "reaction": "Si2H6(g) → Si2H6*", "its_energy_eV": {"covered": {"rev-vdW-DF2": -0.26, "r²SCAN+rVV10": -0.26, "optB88-vdW": -0.37, "RPBE": 0.15, "range": "0.52 eV, 200% of their mean size (0.11 eV without RPBE)", "signs": "differ, but only by RPBE's"}, "clean": {"rev-vdW-DF2": -0.36, "r²SCAN+rVV10": -0.35, "optB88-vdW": -0.44, "RPBE": 0.2}}, "rise_from_the_clean_face_eV": {"rev-vdW-DF2": 0.1, "r²SCAN+rVV10": 0.09, "optB88-vdW": 0.07, "RPBE": -0.05, "range": "0.15 eV, of values near zero (0.03 eV without RPBE)", "signs": "differ, but only by RPBE's"}, "in_rev-vdW-DF2": {"bonded": "it lies clear of the slab", "bonded_on_the_clean_face": "no bond to the slab", "bonds_to_the_slab_Å": "none, and the nearest contact is 4.40 Å", "own_bonds_Å": {"Si1–H2": 1.49, "Si1–H3": 1.49, "Si1–H4": 1.49, "Si1–Si5": 2.34, "Si5–H6": 1.49, "Si5–H7": 1.49, "Si5–H8": 1.5}, "bader_charge_e": 0.01, "bader_charges_e": {"Si1": 1.94, "H2": -0.64, "H3": -0.65, "H4": -0.65, "Si5": 1.94, "H6": -0.64, "H7": -0.65, "H8": -0.65}, "work_function_eV": {"the_layer_alone": 5.73, "with_it": 5.75}, "wavenumbers_cm-1": "29 31 39 50 55 97 162 354 361 418 607 608 809 883 907 909 922 924 2139 2146 2153 2156 2165 2171", "to_the_nearest_spectators_Å": ["H2–Cl(l) 3.06", "H6–Cl(l) 3.12", "H2–Cl(l) 3.13"], "structure_Å": "Si1 0.00 0.00 4.81; H2 0.72 -0.31 3.54; H3 0.72 -0.67 5.93; H4 0.03 1.48 5.03; Si5 -2.21 -0.78 4.71; H6 -2.97 -0.09 3.63; H7 -2.90 -0.53 6.01; H8 -2.22 -2.25 4.44; Cl(l) 2.63 0.90 1.47; Cl(l) -5.00 0.89 1.47; Cl(l) 0.89 -2.59 1.41"}, "notes_on_the_results": {"doubts": ["Si2H6*, with the layer, moves an atom of the slab by about 1.03 Å, so it doesn't simply lie on the face as that was cut."]}, "run_times": ["a search for a fragment's layers with the learned potential PET-MAD (126 atoms): 3,204 s on 16 vCPUs (AMD EPYC).", "anneals by molecular dynamics, and relaxations with a learned potential, and not DFT (118 atoms): 46 s on one shared H100.", "relaxations with a learned potential, and not DFT, 2 runs (118 to 126 atoms): 1 s each on one shared H100.", "rev-vdW-DF2 relaxation of a slab in our DFT code, 7 runs (118 to 126 atoms): 81 to 566 s each on 16 vCPUs (AMD EPYC, Intel Xeon).", "rev-vdW-DF2 single point on a slab in our DFT code, with a search for lower electronic states, 4 runs (118 to 126 atoms): 28 to 426 s each on 16 vCPUs (AMD EPYC).", "a search for a fragment's poses with the learned potential PET-MAD (116 atoms): 408 s on 16 vCPUs (AMD EPYC).", "a search for a fragment's poses among spectators with the learned potential PET-MAD (126 atoms): 833 s on 16 vCPUs (AMD EPYC).", "r²SCAN+rVV10 single point on a slab in our DFT code, with a search for lower electronic states, 2 runs (118 to 126 atoms): 204 to 213 s each on 16 vCPUs (AMD EPYC).", "optB88-vdW single point on a slab in our DFT code, with a search for lower electronic states, 2 runs (118 to 126 atoms): 71 to 100 s each on 16 vCPUs (AMD EPYC, Intel Xeon).", "RPBE single point on a slab in our DFT code, with a search for lower electronic states, 2 runs (118 to 126 atoms): 62 to 67 s each on 16 vCPUs (AMD EPYC, Intel Xeon).", "rev-vdW-DF2 force constants of an adsorbate by finite differences in our DFT code, 2 runs (126 atoms): 750 to 1,210 s each on 16 vCPUs (Intel Xeon)."]}